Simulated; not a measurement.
{"formula": "YMnAl2", "space_group": "Cmcm", "property": "plasma frequency and Fermi velocity", "method": {"name": "r²SCAN", "program": "The DFT code and BoltzTraP2 26.3.1", "known_error": "In our tests on 28 metals, its plasma frequencies missed the measured ones by 13% in the median and were mostly too high, most of all in the magnets Fe and FeSn, at 1.7 and 2.6 times the measured."}, "notes": ["BoltzTraP2 interpolated the bands from 240 irreducible k-points. The sums over the Fermi surface are at 300 K, without spin–orbit coupling. The plasma frequency is Drude's, unscreened. All electrons are taken to have one mean free path λ, which isn't calculated. Correlations that make electrons heavier are left out.", "These are the figures of the magnetic order that is given, and can change much with that order.", "The remaining notes are on the crystal's structure and ground state.", "r²SCAN can give a metal moments that are too large, or that the real one lacks, and can choose the wrong order."], "structure": {"cell": {"a": 4.357, "b": 10.493, "c": 6.77}, "sites": [["Y", "4c", 0, 0.0746, 0.25], ["Mn", "4c", 0, 0.7918, 0.25], ["Al", "8f", 0, 0.3657, 0.0568]], "relaxed_in": "r²SCAN", "starting_structure": "a calculated one from the Alexandria database"}, "values": {"plasma_frequency_eV": 3.62, "rms_fermi_velocity_1e5_m_per_s": 4.35, "resistivity_times_mean_free_path_1e-16_ohm_m2": 17.8, "lowest_plasma_frequency_eV": 3.28, "highest_plasma_frequency_eV": 4.02, "resistivity_times_mean_free_path_along_best_axis_1e-16_ohm_m2": 13.2, "resistivity_times_mean_free_path_along_worst_axis_1e-16_ohm_m2": 23.6, "spin_polarisation_of_current_percent": -3}, "ground_state": {"method": "r²SCAN", "program": "dft", "energy_above_hull_meV_per_atom": 49, "magnetic_order": "ferromagnetic"}, "notes_on_the_results": {"notes": ["The plasma frequency is 4.02 eV along c, 3.51 along a and 3.28 along b, with a root mean square of 3.62.", "The resistivity times λ is 13.2 × 10⁻¹⁶ Ω m² along c, 19.8 along a and 23.6 along b, with a harmonic mean of 17.8.", "The mean plasma frequency is 2.51 eV for the majority spin and 2.60 eV for the minority spin, which add in squares. In these sums the two spins have 0.16 and 0.35 states per eV and atom, with root-mean-square velocities of 5.34 and 3.79 × 10⁵ m/s. With one relaxation time, the current's spin polarisation is 3%, in favour of the minority spin."]}, "run_times": {"this_property": ["r²SCAN single point with band energies, 3 runs (8 atoms, 576 k-points, spin-polarised): from 12 s (bands at 102 k-points) to 16 s (bands at 240 k-points) on 16 vCPUs, summing to 43 s.", "BoltzTraP2, band interpolation and Boltzmann transport, 2 runs (8 atoms, 10 bands): 7 s (240 irreducible k-points) and 8 s (102 irreducible k-points) on 4 vCPUs (Intel Xeon).", "Together these used 12 vCPU-minutes."]}}